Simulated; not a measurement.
{"formula": "La21Mn8Si7C12", "space_group": "Fm-3m", "property": "magnetic moments under pressure", "method": {"name": "r²SCAN, from cells of slightly less and more volume with the shape and atoms relaxed, at 0 K", "program": "dft", "known_error": "In our tests of r²SCAN on three strongly magnetic metals, the net moment's fall with pressure was within 12% of the measured one in two of them, but three times too small in YFe₂, and in 29 crystals whose d ln m/d ln V was 1 or more, another meta-GGA found no magnetic order in half, and typically differed by a factor of two in the rest."}, "notes": ["The remaining notes are on the crystal's structure and ground state.", "r²SCAN can give a metal moments that are too large, or that the real one lacks, and can choose the wrong order."], "values": {"log_moment_slope_with_log_volume": 1.19, "hydrostatic_bulk_modulus_GPa": 66.4}, "structure": {"cell": {"a": 16.192}, "sites": [["La", "4a", 0, 0, 0], ["La", "32f", 0.1304, 0.1304, 0.1304], ["La", "48i", 0.5, 0.1645, 0.1645], ["Mn", "32f", 0.3065, 0.3065, 0.3065], ["Si", "4b", 0.5, 0.5, 0.5], ["Si", "24e", 0.2075, 0, 0], ["C", "48g", 0.1076, 0.25, 0.25]], "relaxed_in": "r²SCAN", "starting_structure": "a guess, made by putting other elements into another crystal's structure, and relaxing or resizing it with learned potentials"}, "ground_state": {"method": "r²SCAN", "program": "dft", "energy_above_hull_meV_per_atom": 0, "magnetic_order": "ferromagnetic"}, "notes_on_the_results": {"notes": ["With 2% less and more volume (steps of 0.02 in ln V), and the shape and atoms relaxed, in the same magnetic order, the pressure changes by +1.38 and −1.28 GPa, which is a bulk modulus of 66.4 GPa.", "The integral of the spin density's size, which is 0.46 μB per atom, changes by −2.30% when squeezed and by +2.45% when stretched, so d ln m/d ln V is 1.19. The net moment changes by −0.064 and +0.035 μB per formula unit."]}, "run_times": {"this_property": ["r²SCAN relaxation in a fixed cell, 3 runs (48 atoms, 5×5×5 k-mesh, spin-polarised): from 48 s (3 steps) to 7.7 min (4 steps) on 16 vCPUs, summing to 10 min."]}}